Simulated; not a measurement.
{"formula": "SrCaHfTiO6", "space_group": "F-43m", "property": "Pockels effect", "method": {"name": "r²SCAN perturbation theory for χ⁽²⁾, the Raman tensors, the Born charges and the vibrations at Γ, in a clamped cell at 0 K and at low optical frequency", "program": "The DFT code, with our own scripts for combining those by Veithen, Gonze and Ghosez's formula", "known_error": "In our tests of χ⁽²⁾, from which the electrons' part follows, on 17 crystals with gaps over 1.5 eV in r²SCAN, a main entry was typically 15% from the one measured with infrared light and at worst 3 times it, in NaNO₂, and small entries were far rougher."}, "notes": ["The electrons' response keeps r²SCAN's own gap, which is about 3.0 eV on its k-mesh, though a mesh can miss the band edges. The electrons' part of r doesn't rest on the vibrations, and is given for its own best directions.", "The values leave out spin–orbit coupling.", "The remaining notes are on the crystal's structure and ground state.", "In a wide-gap oxide of Ti, V, Nb, Ta, Mo or W, the gap in r²SCAN is typically 0 to 15% below the measured edge of absorption, by our tests."], "caution": "Some of these results are doubtful; see the notes after them.", "values": {"largest_r_pm_per_V": null, "largest_n3r_pm_per_V": null, "largest_n3r_over_the_permittivity_along_the_field_pm_per_V": null, "largest_electrons_part_pm_per_V": 0.06, "refractive_index": 2.174}, "structure": {"cell": {"a": 7.976}, "sites": [["Sr", "4a", 0, 0, 0], ["Ca", "4b", 0.5, 0.5, 0.5], ["Hf", "4c", 0.25, 0.25, 0.25], ["Ti", "4d", 0.75, 0.75, 0.75], ["O", "24g", 0.5066, 0.25, 0.25]], "relaxed_in": "r²SCAN", "starting_structure": "a calculated one from the Alexandria database"}, "ground_state": {"method": "r²SCAN", "program": "dft", "energy_above_hull_meV_per_atom": 79, "magnetic_order": "none"}, "notes_on_the_results": {"notes": ["No r is given. A vibration at Γ is imaginary, at 191i cm⁻¹, so in r²SCAN the crystal would distort, unless zero-point motion or heat holds it. The ions' response is given only at a minimum. That vibration's kinetic energy is 100% O. Moving the atoms along the vibration at 191i cm⁻¹ would lower the space group to I-4, R3 or Cm, or further, depending on how its components are combined."]}, "run_times": {"this_property": ["r²SCAN DFPT Raman tensors and χ⁽²⁾ with their ground state (10 atoms, 3×3×3 k-mesh, 5×5×5 k-mesh for the density and further k-points of its own for the field's response): 33 s on 16 vCPUs (Intel Xeon).", "r²SCAN DFPT Γ-point phonons, permittivity and Born charges with their ground state (10 atoms, 4×4×4 k-mesh, further k-points of its own for the field's response): 56 s on 4 vCPUs (Intel Xeon).", "Together these used 13 vCPU-minutes."]}}